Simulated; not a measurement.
{"property": "core-level binding energies and their shifts (XPS)", "surface": "bare monoclinic HfO₂(-111)", "species": "AlMe2Cl (chlorodimethylaluminium), adsorbed whole. Its Al is bonded to 1 O of the surface; its Cl is bonded to 1 Hf of the surface; 1 of its C is bonded to 1 Hf of the surface.", "structure_from": "r²SCAN+rVV10 in our DFT code relaxed it, after a search with a learned potential. It's the lowest structure found in which the adsorbate stays whole, and its reactions, which may lead lower, weren't searched for. In that functional it lies at -2.94 eV from the clean slab and the free adsorbate.", "series": ["Core levels after adsorption of the methylaluminium chlorides on bare monoclinic HfO₂(-111), changing the number of Cl", "Core levels after adsorption of compounds of Al on bare monoclinic HfO₂(-111), changing the ligands", "Core levels after adsorption of AlMe2Cl on bare oxides, changing the oxide", "Core levels after adsorption of AlMe2Cl on bare HfO₂, changing its form and face", "Core levels after adsorption of AlMe2Cl on monoclinic HfO₂(-111), changing how the surface is ended"], "slab": "The slab was cut from the bulk crystal, with 3 trilayers, of which the lowest is held. Its back is bare and relaxed. Here its cell has 72 O, 36 Hf, Al, 2 C, 6 H and Cl in all, on 1.31 nm², which makes 0.76 of the added species per nm².", "definition": "A binding energy is the energy that takes one electron out of that atom's core shell, with the other electrons relaxed and the nuclei held, as in the main line of an X-ray photoelectron spectrum (XPS). It counts from the clean face's vacuum level, with the substrate's own lines held where they are on the clean face, as spectra are aligned in practice. A measured spectrum counts from the sample's Fermi level, and so lies several eV lower, so it's the distances between the lines here, the substrate's included, that compare with one. A shift is this line less the other, so that a positive one is a higher binding energy. Its initial-state part is the change in the depth of the shell's Kohn–Sham level without a hole, and its final-state part is the rest, which is negative where the hole is better screened. Satellites, multiplets and vibrations are left out.", "method": "Plane-wave PAW DFT in VASP 6.6.1, in r²SCAN, HSE06 and PBEsol, all on that one structure, with a cutoff of 450 eV, real-space projectors, Gaussian smearing of 0.05 eV, the Γ point, and the Coulomb kernel cut off across the vacuum. The PAW files are O, Hf_sv_GW, Al_GW, C, H and Cl_GW. Each energy is the difference of two self-consistent total energies, with and without the hole (ΔSCF). The hole is spherical and has no spin, and the rest of the core is frozen. The runs have no spin. The electron leaves the slab. Our own classical correction turns the thin slab, with a hole in every cell, into a thick solid with one hole. It treats the hole as a charge in a layered dielectric (after Komsa and Pasquarello, Phys. Rev. Lett. 110, 095505, 2013), whose permittivity is the slab's own answer to a field in r²SCAN. With a hole the bands' fillings are held, with few or no empty bands, so VASP's warnings of too few bands and of their order are expected. The energy is minimised until a step gains under 3 meV, or for at most 16 steps (twice, if those still gain over 30), in PBEsol from the ground state's orbitals, and then in each other functional from the last one's. That aims at the state which grows out of the ground state, though where the hole pulls an empty level down, electrons can drift into it. Charges are Bader's, from critic2, and count the hole's own. They're only a rough guide to a shift, since a hole makes its atom's basin swell, and the border between two atoms of one element moves easily. So a species' gain of Bader electrons overstates what the hole draws from the slab, most of all where its atom is bonded to the surface. A bond here is a distance within about 0.4 Å of the sum of two covalent radii.", "scale": "The calculation gives only differences, so each functional is made to match one measured line of each element, which no shift depends on: Al 2p3/2 at 72.7 eV from the Fermi level in aluminium (as given by Preobrajenski et al., 2021), with HSE06 made to match r²SCAN on AlCl3 gas instead; Cl 2p3/2 at 207.39 eV in HCl gas (as given by Beach, 1985); C 1s at 290.84 eV in CH4 gas (as given by Wang and Chong, 2025); Hf 4f7/2 at 14.2 eV from the Fermi level in hafnium (as given by the X-Ray Data Booklet), with HSE06 made to match r²SCAN on HfCl4 gas instead; O 1s at 539.9 eV in H2O gas (as given by Ozaki et al., 2016). ", "known_errors": "Our lab check was on OH, water and small molecules on oxides, half of them on TiO₂. r²SCAN missed 14 measured shifts between two lines of one element in one sample by 0.30 eV on average, or 11% of their mean size (HSE06 by 0.31 eV and PBEsol by 0.29 eV), and by 1.1 at most, and had the right sign in 14 of the 14 of 0.2 eV or more. It missed 4 distances between lines of unlike elements by 0.34 eV on average, or 0.16% (HSE06 by 0.26 eV and PBEsol by 0.53 eV), and by 0.5 at most. That met our own marks. It had no case like this one, with such a species on this sort of substrate, so these values' errors may be larger. A transition metal's own line in a compound is less sure: r²SCAN missed 6 measured shifts of Ti, Cr, Fe and Co between gases by 0.45 eV on average, or 18% (HSE06 by 0.30 eV). The scale of Al and Hf is set in a metallic crystal, and carries over to other materials less well. On such scales r²SCAN's binding energies of gases were off from measurements by -0.1 to +0.1 eV for Sn, -1.2 to -0.3 eV for Ti, -1.1 to -0.3 eV for Cr, +0.3 to +0.4 eV for Fe and +0.2 to +0.9 eV for Co (at most 0.3%), and no other element was tested. A distance between such a line and another element's has that error too, and shifts between like compounds should be surer. On the molecules by which we chose the PAW files, r²SCAN's shifts differed on average from those of all-electron PySCF, whose whole core relaxes, by 0.15 eV for Al (6%; 6 molecules; 0.09 eV in the final-state part alone), 0.09 eV for Cl (3%; 7 molecules; 0.03 eV in the final-state part alone), 0.05 eV for C (1%; 10 molecules; 0.03 eV in the final-state part alone), 0.04 eV for Hf (2%; 3 molecules; 0.25 eV in the final-state part alone) and 0.03 eV for O (2%; 8 molecules; 0.05 eV in the final-state part alone). In tests on a few insulators and semiconductors, a line moved by 0.03 eV on average and 0.16 at most with the holes twice as far apart, at the same coverage (21 holes, in PBEsol); by 0.03 eV on average and 0.10 at most with a thicker slab (9 holes, in PBEsol); by 0.01 eV on average and 0.08 at most with a finer k-mesh (15 holes, in PBEsol); by 0.03 eV on average and 0.13 at most with a cutoff of 600 eV and exact projectors (9 holes, in r²SCAN). Between our thin slabs of one compound, the distance of the substrate's own lines from each other varies by up to about 0.4 eV (0.7 in SrTiO₃). No shift of a surface species from a free molecule was checked against measurements, and such a one also has the error of the face's vacuum level. The lines are for this coverage, and include the field of the species in the other cells. In three PBEsol tests outside metals, a quarter of the coverage moved a line by 0.14 to 0.37 eV, or 14 to 27% of the species' change to the vacuum level. A line also depends on its structure: bonds 0.02 Å shorter moved one molecule's Hf 4f by 0.22 eV.", "substrate": {"about": "Its own lines are of a hole on one atom near the clean slab's middle, which is only 4 Å under its outermost atoms, moved by their initial-state shifts to the mean of that element's atoms there.", "binding_energy_eV": {"Hf 4f7/2": {"r²SCAN": 21.57, "HSE06": 21.54, "PBEsol": 21.24}, "O 1s": {"r²SCAN": 535.48, "HSE06": 535.48, "PBEsol": 535.65}}, "standard_deviation_of_those_atoms'_levels_in_r²SCAN_eV": {"Hf": 0.1, "O": 0.33}, "electronic_permittivity_in_the_slab's_middle_in_r²SCAN": 4.5, "change_of_the_vacuum_level_from_the_clean_face's_in_r²SCAN_eV": 0.12}, "lines": [{"line": "Al 2p3/2", "atom": "Al1", "which_is": "Al in AlMe2Cl, bonded to 2 C and Cl, and to O of the surface", "atoms_like_it_with_itself": 1, "bond_lengths_ang": {"C": [1.94, 2.01], "Cl": [2.3], "surface O": [1.76]}, "height_over_the_clean_face's_outermost_heavy_atom_ang": 1.6, "binding_energy_eV": {"r²SCAN": 78.44, "HSE06": 78.41, "PBEsol": 78.33}, "shifts": [{"from": "free AlMe2Cl's Al bonded to 2 C and Cl", "eV": {"r²SCAN": -2.01, "HSE06": -2.03, "PBEsol": -2.04}, "initial-state_part_in_r²SCAN_eV": -0.64, "final-state_part_in_r²SCAN_eV": -1.37}], "in_r²SCAN": {"bader_charge_without_and_with_the_hole_e": [2.35, 2.5], "species'_gain_of_bader_electrons_with_the_hole": 0.22, "correction_for_the_hole's_images_already_included_eV": 2.64}}, {"line": "Cl 2p3/2", "atom": "Cl2", "which_is": "Cl in AlMe2Cl, bonded to Al, and to Hf of the surface", "atoms_like_it_with_itself": 1, "bond_lengths_ang": {"Al": [2.3], "surface Hf": [2.68]}, "height_over_the_clean_face's_outermost_heavy_atom_ang": 1.3, "binding_energy_eV": {"r²SCAN": 204.31, "HSE06": 204.29, "PBEsol": 204.3}, "shifts": [{"from": "free AlMe2Cl's Cl bonded to Al", "eV": {"r²SCAN": -1.04, "HSE06": -1.03, "PBEsol": -1.07}, "initial-state_part_in_r²SCAN_eV": 0.44, "final-state_part_in_r²SCAN_eV": -1.48}], "in_r²SCAN": {"bader_charge_without_and_with_the_hole_e": [-0.79, -0.02], "species'_gain_of_bader_electrons_with_the_hole": 0.17, "correction_for_the_hole's_images_already_included_eV": 2.57}}, {"line": "C 1s", "atom": "C3", "which_is": "C in AlMe2Cl, bonded to 3 H and Al, and to Hf of the surface", "atoms_like_it_with_itself": 1, "bond_lengths_ang": {"H": [1.09, 1.1, 1.1], "Al": [2.01], "surface Hf": [2.81]}, "height_over_the_clean_face's_outermost_heavy_atom_ang": 1.9, "binding_energy_eV": {"r²SCAN": 288.79, "HSE06": 288.84, "PBEsol": 288.86}, "shifts": [{"from": "free AlMe2Cl's C bonded to 3 H and Al", "eV": {"r²SCAN": -1.12, "HSE06": -1.1, "PBEsol": -1.13}, "initial-state_part_in_r²SCAN_eV": 0.19, "final-state_part_in_r²SCAN_eV": -1.31}], "in_r²SCAN": {"bader_charge_without_and_with_the_hole_e": [-0.71, -1.37], "species'_gain_of_bader_electrons_with_the_hole": 0.15, "correction_for_the_hole's_images_already_included_eV": 2.68}}, {"line": "C 1s", "atom": "C4", "which_is": "C in AlMe2Cl, bonded to 3 H and Al", "atoms_like_it_with_itself": 1, "bond_lengths_ang": {"H": [1.09, 1.09, 1.09], "Al": [1.94]}, "height_over_the_clean_face's_outermost_heavy_atom_ang": 3.0, "binding_energy_eV": {"r²SCAN": 288.46, "HSE06": 288.51, "PBEsol": 288.56}, "shifts": [{"from": "free AlMe2Cl's C bonded to 3 H and Al", "eV": {"r²SCAN": -1.45, "HSE06": -1.44, "PBEsol": -1.43}, "initial-state_part_in_r²SCAN_eV": -0.53, "final-state_part_in_r²SCAN_eV": -0.92}], "in_r²SCAN": {"bader_charge_without_and_with_the_hole_e": [-0.75, -1.37], "species'_gain_of_bader_electrons_with_the_hole": 0.11, "correction_for_the_hole's_images_already_included_eV": 2.88}}, {"line": "Hf 4f7/2", "atom": "Hf5", "which_is": "surface Hf bonded to 6 O, and to Cl of the species", "atoms_like_it_with_itself": 1, "bond_lengths_ang": {"O": [2.08, 2.11, 2.12, 2.13, 2.15, 2.19], "species Cl": [2.68]}, "height_over_the_clean_face's_outermost_heavy_atom_ang": -1.3, "binding_energy_eV": {"r²SCAN": 21.7, "HSE06": 21.69, "PBEsol": 21.34}, "shifts": [{"from": "the substrate's own line", "eV": {"r²SCAN": 0.13, "HSE06": 0.15, "PBEsol": 0.1}, "initial-state_part_in_r²SCAN_eV": 0.1, "final-state_part_in_r²SCAN_eV": 0.03}], "in_r²SCAN": {"bader_charge_without_and_with_the_hole_e": [2.63, 2.75], "correction_for_the_hole's_images_already_included_eV": 2.26}}, {"line": "O 1s", "atom": "O6", "which_is": "surface O bonded to 2 Hf, and to Al of the species", "atoms_like_it_with_itself": 1, "bond_lengths_ang": {"Hf": [2.06, 2.13], "species Al": [1.76]}, "height_over_the_clean_face's_outermost_heavy_atom_ang": 0.0, "binding_energy_eV": {"r²SCAN": 535.4, "HSE06": 535.38, "PBEsol": 535.53}, "shifts": [{"from": "the substrate's own line", "eV": {"r²SCAN": -0.08, "HSE06": -0.1, "PBEsol": -0.12}, "initial-state_part_in_r²SCAN_eV": -0.57, "final-state_part_in_r²SCAN_eV": 0.49}], "in_r²SCAN": {"bader_charge_without_and_with_the_hole_e": [-1.45, -0.85], "correction_for_the_hole's_images_already_included_eV": 2.41}}, {"line": "Hf 4f7/2", "atom": "Hf7", "which_is": "surface Hf bonded to 6 O, and to C of the species", "atoms_like_it_with_itself": 1, "bond_lengths_ang": {"O": [2.03, 2.05, 2.13, 2.15, 2.22, 2.26], "species C": [2.81]}, "height_over_the_clean_face's_outermost_heavy_atom_ang": -0.9, "binding_energy_eV": {"r²SCAN": 21.76, "HSE06": 21.76, "PBEsol": 21.4}, "shifts": [{"from": "the substrate's own line", "eV": {"r²SCAN": 0.19, "HSE06": 0.23, "PBEsol": 0.16}, "initial-state_part_in_r²SCAN_eV": 0.13, "final-state_part_in_r²SCAN_eV": 0.06}], "in_r²SCAN": {"bader_charge_without_and_with_the_hole_e": [2.64, 2.75], "correction_for_the_hole's_images_already_included_eV": 2.31}}], "agreement_of_the_functionals": {"shifts_whose_sign_they_agree_on": 6, "shifts_whose_sign_they_disagree_on": 0, "other_shifts_within_0.1_eV_of_zero_in_one_or_more": 1, "their_mean_span": "0.04 eV, or 4% of the shifts' mean size"}, "clean_face's_top_atoms'_binding_energies_in_r²SCAN_eV": ["O bonded to 2 Hf, 0.0 Å deep: 534.35", "Hf bonded to 6 O, 1.4 Å deep: 21.67", "O bonded to 3 Hf, 0.5 Å deep: 535.17", "Hf bonded to 7 O, 1.4 Å deep: 21.33", "O bonded to 4 Hf, 2.2 Å deep: 535.37", "O bonded to 3 Hf, 1.0 Å deep: 535.04", "O bonded to 3 Hf, 2.5 Å deep: 535.28"], "structure": {"about": "In Å, with z along the outward normal. The atoms with lines are numbered, and the rest of the species and the slab's nearest atoms follow.", "cell_ang": [[11.87, 0.0, 0.0], [-4.945, 11.033, 0.0], [0.0, 0.0, 23.0]], "atoms": ["Al1 0.00 0.00 0.00", "Cl2 1.21 1.94 -0.29", "C3 -1.93 0.50 0.27", "C4 0.90 -0.98 1.41", "Hf5 1.49 2.29 -2.94", "O6 -0.05 -0.72 -1.60", "Hf7 -1.78 0.13 -2.51", "H 0.96 -0.42 2.35", "H 1.93 -1.23 1.12", "H 0.40 -1.93 1.63", "H -2.05 0.02 1.26", "H -2.79 0.09 -0.27", "H -2.14 1.56 0.41", "O -0.81 -0.78 -4.05", "O -0.51 1.72 -2.79", "Hf 0.96 -1.64 -3.14", "O 1.90 0.30 -3.54", "O 2.67 3.85 -3.73", "O 0.34 4.07 -2.73", "O -3.53 0.18 -3.76", "O 3.49 1.87 -2.28", "O 1.11 2.23 -5.10", "O -2.87 2.02 -2.10", "O -2.90 -1.79 -2.15", "O -0.27 -3.25 -2.68", "O 2.76 -1.70 -2.07", "Hf 2.25 0.42 -5.63", "Hf -1.66 3.53 -2.81", "Hf -4.77 -1.39 -3.05", "Hf 2.41 3.83 -5.87", "Hf 4.57 3.77 -2.53", "Hf 1.56 5.74 -3.03", "Hf 3.97 -0.15 -2.78", "O 3.53 1.98 -5.81", "Hf -4.72 2.10 -3.05"]}, "run_times": ["the ground state of a slab in VASP, in PBEsol and then r²SCAN and then HSE06, with its answer to a field (118 atoms): 2,952 s on 16 vCPUs (AMD EPYC).", "a core hole of a slab in VASP, in PBEsol and then r²SCAN and then HSE06, 7 runs (118 atoms): 1,570 to 2,595 s each on 16 vCPUs (AMD EPYC, Intel Xeon)."]}